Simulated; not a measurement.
{"formula": "NaAlGe", "space_group": "P4/nmm", "property": "relaxed structure and ground state", "method": {"name": "r²SCANh", "program": "dft", "in_general": "The crystal is relaxed with density functional theory in a plane-wave PAW code, using r²SCANh, a hybrid of r²SCAN with a tenth of exact exchange, with spin. DFT starts from a learned potential's guess (PET-MAD or PET-OMat) where that lies near the starting structure, and from the starting structure too where the guess goes far. A few collinear magnetic orders are tried wherever a moment survives, and the relaxation keeps the starting symmetry unless such an order lowers it. All this is at 0 K, for perfectly ordered crystals, without zero-point energy, spin–orbit coupling, a Hubbard U or long-range dispersion forces. Here r²SCAN relaxes each crystal first and searches its magnetic orders. r²SCANh then relaxes it again on a coarser k-mesh, and its energy is corrected to the usual mesh by the change that r²SCAN shows between the two. That leaves an error of about 2 meV per atom in an insulator, and up to 20 in a metal. Where both functionals give a crystal no moments and a gap of over 0.15 eV, and r²SCAN shows that the coarser mesh displaces its structure, that is corrected in the same way."}, "notes": ["r²SCANh began from r²SCAN's result, and ran on a coarser k-mesh. Its energy is corrected to the usual mesh by the change that r²SCAN shows between the two, which in a metal leaves it uncertain by 5 to 20 meV per atom."], "caution": "Some of these results are doubtful; see the notes after them.", "values": {"volume_Å3_per_atom": 21.07, "density_g_per_cm3": 3.22, "formation_energy_eV_per_atom": -0.266, "magnetic_order": "none"}, "structure": {"origin_choice": 2, "cell": {"a": 4.153, "c": 7.33}, "sites": [["Na", "2c", 0.25, 0.25, 0.3611], ["Al", "2a", 0.75, 0.25, 0], ["Ge", "2c", 0.25, 0.25, 0.7875]], "relaxed_in": "r²SCANh", "starting_structure": "a measured one from the Crystallography Open Database", "before_relaxation": {"space_group": "P4/nmm", "origin_choice": 2, "cell": {"a": 4.164, "c": 7.427}, "sites": [["Na", "2c", 0.25, 0.25, 0.382], ["Al", "2a", 0.75, 0.25, 0], ["Ge", "2c", 0.25, 0.25, 0.783]]}}, "measured": ["Measured at an unlisted temperature: a = 4.164 Å and c = 7.427 Å (Zeitschrift für Naturforschung B 34, 352, 1979; COD 7221266). The relaxed volume is 1.8% smaller. In the measured cell, the relaxed fractional coordinates put every atom within 0.16 Å of its measured place. One Na atom's 4 nearest Al in the measured crystal lie at a mean of 3.52 Å, and in the relaxed one the same atoms lie at a mean of 3.36 Å. One Na atom's 4 nearest Na in the measured crystal lie at a mean of 3.43 Å, and in the relaxed one the same atoms lie at a mean of 3.57 Å. Either the calculation or the measurement may be at fault, since published coordinates are often much less sure than the cell."], "notes_on_the_results": {"notes": ["Relaxed NaAlGe: space group P4/nmm, 6 atoms in the primitive cell, 21.07 Å³ per atom, 3.22 g/cm³", "Neighbours: Na has 5 Ge at 3.13 Å, 4 Al at 3.36 Å and 4 Na at 3.57 Å. Al has 4 Ge at 2.60 Å, 4 Al at 2.94 Å and 4 Na at 3.36 Å. Ge has 4 Al at 2.60 Å and 5 Na at 3.13 Å.", "DFT ends in this structure both from the starting structure and from a learned potential's guess. Those two relaxations were in r²SCAN, from whose result r²SCANh went on.", "Formation energy: −0.266 eV per atom, from bcc Na (space group Im-3m), fcc Al (space group Fm-3m) and Ge (space group Fd-3m).", "Magnetism: no moments.", "r²SCAN had relaxed the crystal to 21.06 Å³ per atom.", "Band gap (r²SCANh): not settled. The run ends with no gap, but an unscreened hybrid keeps a slight overlap of bands that its start had, so a gap of a few tenths of an eV isn't ruled out."]}, "run_times": {"this_calculation": ["r²SCAN single point, 7 runs (6 atoms): from 5 s (108 k-points) to 10 s (720 k-points) on 4 vCPUs (AMD EPYC), summing to 55 s.", "r²SCAN relaxation, 2 runs (6 atoms): 10 s (128 k-points, 4 steps) and 14 s (294 k-points, 6 steps) on 4 vCPUs (Intel Xeon).", "r²SCANh relaxation (6 atoms, 108 k-points, 4 steps): 35 s on 16 vCPUs (AMD EPYC).", "Together these used 15 vCPU-minutes."]}}